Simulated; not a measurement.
{"series": "Reductive elimination of H–F from MHF, in the gas", "what_changes": "the central atom, M", "about": "These values are gathered from the members' own records, and the series may have further members that aren't given here. A pair of members is compared in the methods that have both. The methods disagree on it if two put it in opposite orders, each by more than any stated margin, and it's otherwise too close to tell if one is within that margin. Signs are counted likewise. A percentage is null where the mean size is within the margin. Agreement between methods doesn't show that they're right.", "quantities": [{"quantity": "the reaction's enthalpy at 298 K, in kJ/mol", "methods_and_checks": ["Single points, in Gaussian bases, on PBE0-D3(BJ) structures, with shared vibrational and spin–orbit terms. CCSD(T) is in a triple-zeta basis, with MP2's correction to quadruple zeta. A member may never have been made. The check that follows covers only the members that are marked as within it. On 16 measured enthalpies of reductive elimination (of H2, CH4, SiH4 or a halogen, mostly from groups 13 and 14), ωB97M-V is off by a mean of 11 kJ/mol (3.7%), and passes the marks that were set beforehand."], "members": [{"member": "CoHF", "note": "CCSD(T) is unsure for the saddle, whose T1 diagnostic is 0.084. Its own record has more doubts.", "ωB97M-V": 145.9, "PBE0-D3(BJ)": 156.6, "r²SCAN-D4": 181.5, "ωB97M(2)": 150.4, "CCSD(T)": 146.4}, {"member": "NiHF", "note": "The methods disagree on the spin of Ni: the broken-symmetry singlet (a mixture of spins, with ⟨S²⟩ = 1.00 in ωB97M-V) is lower in ωB97M(2). Every value is for the triplet. CCSD(T) is unsure for NiHF, whose T1 diagnostic is 0.049. Its own record has more doubts.", "ωB97M-V": 124.4, "PBE0-D3(BJ)": 124.0, "r²SCAN-D4": 156.9, "ωB97M(2)": 135.7, "CCSD(T)": 126.0}, {"member": "ZnHF", "ωB97M-V": 65.2, "PBE0-D3(BJ)": 61.3, "r²SCAN-D4": 86.8, "ωB97M(2)": 67.0, "CCSD(T)": 64.9}, {"member": "SeHF", "note": "In ωB97M-V, the saddle is a mixture of spins (⟨S²⟩ is 0.14, against 0.00 for a pure singlet), and its energy isn't corrected for that.", "ωB97M-V": 71.4, "PBE0-D3(BJ)": 75.5, "r²SCAN-D4": 82.0, "ωB97M(2)": 75.2, "CCSD(T)": 58.4}, {"member": "TeHF", "note": "Te has a degenerate ground state, whose spin–orbit lowering (about 27 kJ/mol to first order) is treated only roughly, and may be missed in part or wholly. Every method shares that error. Its own record has more doubts.", "ωB97M-V": 42.0, "PBE0-D3(BJ)": 45.0, "r²SCAN-D4": 50.0, "ωB97M(2)": 45.9, "CCSD(T)": 32.5}], "agreement": {"margin": 4.0, "all methods": {"on_each_member's_sign": {"agree": 5, "disagree": 0}, "on_each_pair's_order": {"agree": 9, "disagree": 1}}, "PBE0-D3(BJ) against ωB97M-V": {"on_each_member's_sign": {"agree": 5, "disagree": 0}, "on_each_pair's_order": {"agree": 10, "disagree": 0}, "mean_difference": 2.7, "mean_absolute_difference_as_percent_of_the_mean_size": 4.9, "mean_absolute_difference_in_changes_between_members_as_percent_of_their_mean_size": 12.6}, "r²SCAN-D4 against ωB97M-V": {"on_each_member's_sign": {"agree": 5, "disagree": 0}, "on_each_pair's_order": {"agree": 9, "disagree": 1}, "mean_difference": 21.7, "mean_absolute_difference_as_percent_of_the_mean_size": 24.1, "mean_absolute_difference_in_changes_between_members_as_percent_of_their_mean_size": 28.9}, "ωB97M(2) against ωB97M-V": {"on_each_member's_sign": {"agree": 5, "disagree": 0}, "on_each_pair's_order": {"agree": 10, "disagree": 0}, "mean_difference": 5.06, "mean_absolute_difference_as_percent_of_the_mean_size": 5.6, "mean_absolute_difference_in_changes_between_members_as_percent_of_their_mean_size": 7.4}, "CCSD(T) against ωB97M-V": {"on_each_member's_sign": {"agree": 5, "disagree": 0}, "on_each_pair's_order": {"agree": 9, "disagree": 1}, "mean_difference": -4.14, "mean_absolute_difference_as_percent_of_the_mean_size": 5.5, "mean_absolute_difference_in_changes_between_members_as_percent_of_their_mean_size": 14.7}}}, {"quantity": "the saddle point's enthalpy over the separate reactants at 298 K, in kJ/mol", "methods_and_checks": ["Single points, in Gaussian bases, on PBE0-D3(BJ) structures, with shared vibrational and spin–orbit terms. CCSD(T) is in a triple-zeta basis, with MP2's correction to quadruple zeta. A member may never have been made. The check that follows covers only the members that are marked as within it. A check on 9 measured activation energies (of β-hydride elimination from alkyls of B, Al and Ga, and of the decay of SiH4, Si2H6 and GeH4) missed its marks, as only 5 gave a saddle in PBE0. With ωB97M-V added for such saddles, 9 of the same cases give one, and ωB97M-V is off by a mean of 10 kJ/mol (6.3%), and most on Si2H6, whose saddle lies under its products. Its changes between like molecules are 83% off, and too few are clear for a verdict."], "members": [{"member": "CoHF", "note": "CCSD(T) is unsure for the saddle, whose T1 diagnostic is 0.084. The DFT code warned of the saddle in CCSD(T) (reference not lowest), so that method's value is less sure.", "ωB97M-V": 235.4, "PBE0-D3(BJ)": 214.5, "r²SCAN-D4": 192.9, "ωB97M(2)": 223.2, "CCSD(T)": 234.7}, {"member": "NiHF", "note": "The methods disagree on the spin of Ni: the broken-symmetry singlet (a mixture of spins, with ⟨S²⟩ = 1.00 in ωB97M-V) is lower in ωB97M(2). Every value is for the triplet. Its own record has more doubts.", "ωB97M-V": 198.4, "PBE0-D3(BJ)": 180.8, "r²SCAN-D4": 171.3, "ωB97M(2)": 179.0}, {"member": "ZnHF", "ωB97M-V": 281.7, "PBE0-D3(BJ)": 269.4, "r²SCAN-D4": 266.0, "ωB97M(2)": 285.9, "CCSD(T)": 274.3}, {"member": "SeHF", "note": "The saddle is a singlet, and leads to products of that spin or to their complex. Reaching the triplet product needs a change of spin, and a saddle in that spin may lie lower. In ωB97M-V, the saddle is a mixture of spins (⟨S²⟩ is 0.14, against 0.00 for a pure singlet), and its energy isn't corrected for that.", "ωB97M-V": 202.9, "PBE0-D3(BJ)": 197.2, "r²SCAN-D4": 186.3, "ωB97M(2)": 205.0, "CCSD(T)": 198.6}, {"member": "TeHF", "note": "The saddle is a singlet, and leads to products of that spin or to their complex. Reaching the triplet product needs a change of spin, and a saddle in that spin may lie lower. Te has a degenerate ground state, whose spin–orbit lowering (about 27 kJ/mol to first order) is treated only roughly, and may be missed in part or wholly. Every method shares that error. In ωB97M-V, the saddle is a mixture of spins (⟨S²⟩ is 0.27, against 0.00 for a pure singlet), and its energy isn't corrected for that.", "ωB97M-V": 186.3, "PBE0-D3(BJ)": 178.1, "r²SCAN-D4": 167.3, "ωB97M(2)": 189.4, "CCSD(T)": 183.9}], "agreement": {"margin": 4.0, "all methods": {"on_each_member's_sign": {"agree": 5, "disagree": 0}, "on_each_pair's_order": {"agree": 9, "disagree": 1}}, "PBE0-D3(BJ) against ωB97M-V": {"on_each_member's_sign": {"agree": 5, "disagree": 0}, "on_each_pair's_order": {"agree": 9, "disagree": 0, "too_close_to_tell": 1}, "mean_difference": -12.9, "mean_absolute_difference_as_percent_of_the_mean_size": 5.9, "mean_absolute_difference_in_changes_between_members_as_percent_of_their_mean_size": 17.5}, "r²SCAN-D4 against ωB97M-V": {"on_each_member's_sign": {"agree": 5, "disagree": 0}, "on_each_pair's_order": {"agree": 9, "disagree": 0, "too_close_to_tell": 1}, "mean_difference": -24.2, "mean_absolute_difference_as_percent_of_the_mean_size": 10.9, "mean_absolute_difference_in_changes_between_members_as_percent_of_their_mean_size": 28.1}, "ωB97M(2) against ωB97M-V": {"on_each_member's_sign": {"agree": 5, "disagree": 0}, "on_each_pair's_order": {"agree": 9, "disagree": 1}, "mean_difference": -4.44, "mean_absolute_difference_as_percent_of_the_mean_size": 3.7, "mean_absolute_difference_in_changes_between_members_as_percent_of_their_mean_size": 27.4}, "CCSD(T) against ωB97M-V": {"on_each_member's_sign": {"agree": 4, "disagree": 0}, "on_each_pair's_order": {"agree": 6, "disagree": 0}, "mean_difference": -3.7, "mean_absolute_difference_as_percent_of_the_mean_size": 1.6, "mean_absolute_difference_in_changes_between_members_as_percent_of_their_mean_size": 6.9}}}]}